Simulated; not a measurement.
{"formula": "Sr3V2O8", "space_group": "R-3m", "property": "dielectric response", "method": {"name": "r²SCAN perturbation theory, at 0 K", "program": "dft", "known_error": "In our tests against measurements, in r²SCAN, electronic permittivities under 5, in transition metals' compounds, were typically 10% off (4 crystals)."}, "notes": ["The indices and the reflectance, at normal incidence, hold well below the gap and above the vibrations, and the polarisability is by Clausius and Mossotti's relation. A single permittivity is a mean over directions, and the single index and the reflectance follow from the mean electronic permittivity. The principal indices are listed lowest first, and the birefringence is their spread.", "Tensors have x along a and y in the plane of a and b, and a Born tensor is that of the atom at its site's listed position, with a row for each direction of the field. An element's sites are numbered in the structure's order.", "The listed frequencies are harmonic, at Γ and transverse, with each degenerate set given once, and a negative one is imaginary. Stability away from Γ wasn't calculated.", "The remaining notes are on the crystal's structure and ground state.", "In our tests on thirteen oxides of pentavalent V, the gap in r²SCAN was from 13% narrower than the measured one to 30% wider, and more often wider."], "caution": "Some of these results are doubtful; see the notes after them.", "values": {"static_permittivity": null, "electronic_permittivity": 3.59, "ionic_permittivity": null, "refractive_index": 1.89, "principal_refractive_indices": [1.89, 1.89, 1.903], "birefringence": 0.012, "reflectance_below_the_gap": 0.096, "electronic_polarisability_Å3_per_formula_unit": 20.2, "static_permittivity_tensor": null, "electronic_permittivity_tensor": [[3.57, 0, 0], [0, 3.57, 0], [0, 0, 3.62]], "born_charges_e": [{"site": "Sr1", "mean": 2.57, "tensor": [[2.78, 0, 0], [0, 2.78, 0], [0, 0, 2.16]]}, {"site": "Sr2", "mean": 2.87, "tensor": [[2.61, 0, 0], [0, 2.61, 0], [0, 0, 3.38]]}, {"site": "V", "mean": 3.39, "tensor": [[3.34, 0, 0], [0, 3.34, 0], [0, 0, 3.48]]}, {"site": "O1", "mean": -1.77, "tensor": [[-0.99, 0, 0], [0, -0.99, 0], [0, 0, -3.34]]}, {"site": "O2", "mean": -1.92, "tensor": [[-2.57, 0.78, 0.55], [0.78, -1.67, -0.32], [0.56, -0.32, -1.53]]}], "infrared_active_frequencies_cm-1": [13, 96, 166, 182, 212, 354, 373, 384, 810, 850, 900], "permittivity_that_each_adds": null, "other_optical_frequencies_cm-1": [-67, 74, 114, 139, 140, 170, 224, 329, 395, 436, 804, 872, 883], "highest_polar_longitudinal_frequency_cm-1": 973}, "structure": {"cell": {"a": 5.609, "c": 20.119}, "sites": [["Sr", "3a", 0, 0, 0], ["Sr", "6c", 0, 0, 0.202], ["V", "6c", 0, 0, 0.4061], ["O", "6c", 0, 0, 0.322], ["O", "18h", 0.1659, 0.8341, 0.5652]], "relaxed_in": "r²SCAN", "starting_structure": "a measured one from the Crystallography Open Database"}, "ground_state": {"method": "r²SCAN", "program": "dft", "energy_above_hull_meV_per_atom": 0, "magnetic_order": "none"}, "notes_on_the_results": {"notes": ["The static permittivity is too unsure to count as a result. A vibration at Γ is imaginary, at 67i cm⁻¹, so in r²SCAN the crystal would distort, unless zero-point motion or heat holds it. The ions' response holds only at a minimum. Moving the atoms along the vibration at 67i cm⁻¹ would lower the space group to R-3. As calculated, the static permittivity would be 165 in the plane of a and b and 8.84 along c, with a mean of 113.", "The lowest optical vibration's kinetic energy is 100% O, and the highest one's 91% O.", "By site, the lowest vibration's kinetic energy is 100% O2.", "The structure's symmetry forbids piezoelectricity."]}, "run_times": {"this_property": ["r²SCAN DFPT Γ-point phonons, permittivity and Born charges with their ground state (13 atoms, 4×4×4 k-mesh, 4×4×4 k-mesh for the field's response in a reduced basis): 2.5 min on 16 vCPUs (AMD EPYC)."]}}